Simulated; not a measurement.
{"formula": "Sr3CoTi2O9", "space_group": "P-3m1", "property": "Bader charges", "method": {"name": "r²SCAN+U (U = 2.3 eV on Co and 1.4 eV on Ti), with Bader's analysis of the density", "program": "our DFT code", "known_error": "In our tests on over 100 crystals, our DFT code's and VASP's mean charges of an element differed by 0.01 e in the median, and by about 0.3 e at most, in perchlorates, where our DFT code's match a calculation with all the electrons."}, "notes": ["Sites are numbered by element in the order of the structure's list, and are given only where an element's atoms differ by 0.05 e or more.", "A Bader charge is not an oxidation state: in a salt it's usually smaller, and in an alloy it also counts how the atoms share the space.", "Our own script averages the atoms' charges, and gives any maximum of the density on a bond between two like atoms of a non-metal or metalloid to those atoms.", "The remaining notes are on the crystal's structure and ground state.", "In our tests on oxides, the gap in r²SCAN with a U missed measured ones by 0.5 eV on average, and was about as often too wide as too narrow.", "r²SCAN+U can choose the wrong magnetic order, or give one to a crystal that really has none."], "structure": {"cell": {"a": 5.451, "c": 6.68}, "sites": [["Sr", "1a", 0, 0, 0], ["Sr", "2d", "1/3", "2/3", 0.3374], ["Co", "1b", 0, 0, 0.5], ["Ti", "2d", "1/3", "2/3", 0.829], ["O", "3e", 0.5, 0, 0], ["O", "6i", 0.1631, 0.8369, 0.6624]], "relaxed_in": "r²SCAN+U (U = 2.3 eV on Co and 1.4 eV on Ti)", "starting_structure": "a calculated one from the Alexandria database"}, "values": {"mean_charges_e": {"Sr": 1.63, "Co": 1.73, "Ti": 2.35, "O": -1.26}, "charges_of_unlike_sites_e": {"O1": -1.31, "O2": -1.23}, "mean_basin_volumes_Å3": {"Sr": 15.0, "Co": 6.6, "Ti": 6.6, "O": 11.9}}, "ground_state": {"method": "r²SCAN+U", "program": "our DFT code", "energy_above_hull_meV_per_atom": 24, "magnetic_order": "antiferromagnetic"}, "run_times": {"this_property": ["Our DFT code, r²SCAN+U single point with Bader charges (30 atoms, 128 k-points, spin-polarised): 2.5 min on 16 vCPUs (AMD EPYC)."]}}